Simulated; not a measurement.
{"formula": "SmNiSb2", "space_group": "P4/nmm", "property": "optical response and colour of a metal", "method": {"name": "r²SCAN", "program": "our DFT code", "known_error": "In our tests on 21 metals, its reflectance near 633 nm missed the measured one by 4 percentage points in the median, but by 19 to 28 in copper, TiN and AuAl₂, and in an earlier test by 38 in VN."}, "notes": ["The spectrum is that of independent particles, without local fields or spin–orbit coupling. The free electrons' damping isn't calculated, but taken as 0.1 eV. The transitions between bands are smeared by 0.1 eV, and their lifetimes, which would smooth peaks and dips, are left out.", "A reflectance is a flat surface's at normal incidence, and the colour is that of its mirror reflection in daylight. They and ε are means over polarisations. The film is free-standing and has that mean ε, and the sunlight is AM1.5G. The sphere is far smaller than the wavelength, and a value for a range is a mean over photon energy. The dip is the lowest clear local minimum from 390 to 750 nm, and its place is only rough.", "The 4f electrons of Sm are held in the core, so every transition from or to them is missing.", "The lowest plasmon is taken as the first energy at which ε₁ rises through zero with an ε₂ under 2, or under 5 if that zero is sharp. The strongest peak of energy loss can lie far higher. Over 8 eV ε₁ often grazes zero, so the plasmon can be many eV wide, and another zero could have counted. Its energy hasn't been tested against measurement.", "The remaining notes are on the crystal's structure and ground state.", "Sm is calculated as trivalent, with its 4f electrons held in the core, so their moment and levels are left out. Its PAW file is pslibrary's, regenerated with an added f projector that was set by agreement with VASP.", "The ground state's values with spin–orbit coupling are our DFT code's without it, plus the changes that VASP finds in r²SCAN, since our DFT code can't add it with our PAW files that hold 4f electrons in the core."], "values": {"unscreened_plasma_energy_of_free_electrons_eV": 3.98, "least_unscreened_plasma_energy_over_polarisations_eV": 2.33, "polarisation_of_plasmon_and_onset": "across c", "lowest_plasmon_eV": 15.91, "interband_onset_eV": null, "reflectance_percent": {"450 nm": 51, "550 nm": 42, "633 nm": 48, "650 nm": 50}, "permittivity_at_633_nm": {"ε1": -0.88, "ε2": 9.9}, "dip_in_reflectance": {"wavelength_nm": 560, "reflectance_percent": 41}, "interband_ε2": {"0.5 eV": 98, "0.75 eV": 51, "1 eV": 31, "1.25 eV": 24, "1.5 eV": 14, "2 eV": 9.8, "3 eV": 10, "5 eV": 9.1}, "plasmonic_quality_−ε1/ε2_at_633_nm": 0.09, "colour_CIELAB": {"L*": 72, "a*": 3, "b*": -7, "C*": 8}, "sunlight_absorbed_by_an_opaque_piece_percent": 41, "daylight_through_a_10_nm_film_percent": 35, "width_of_hyperbolic_range_eV": 0.0, "absorption_of_a_small_sphere_in_water_um2_per_um3": {"400 to 700 nm": 18, "700 to 1350 nm": 6.1}, "mean_interband_ε2_from_800_to_2500_nm": 38}, "structure": {"origin_choice": 2, "cell": {"a": 4.363, "c": 9.65}, "sites": [["Sm", "2c", 0.25, 0.25, 0.2415], ["Ni", "2a", 0.75, 0.25, 0], ["Sb", "2b", 0.75, 0.25, 0.5], ["Sb", "2c", 0.25, 0.25, 0.8675]], "relaxed_in": "r²SCAN", "starting_structure": "a calculated one from the Materials Project"}, "ground_state": {"method": "r²SCAN", "program": "our DFT code", "energy_above_hull_meV_per_atom": 48, "magnetic_order_without_4f_moments": "none"}, "notes_on_the_results": {"notes": ["The free electrons' plasma energy is 3.98 eV (4.6 across c and 2.3 along c). The plasmon is given for light polarised across c, where the crystal conducts best. That polarisation's ε₁ first rises through zero at 2.16 eV, but with an ε₂ of 11 that is too damped to count as a plasmon. The lowest zero that is sharp, or has little loss, is the plasmon at 15.91 eV.", "Up to 8 eV, the mean ε₂ of the transitions between bands has a local peak of 17 at 2.5 eV. For light polarised across c, the ε₂ of the transitions between bands is already over 1 at 0.3 eV, the lowest energy that is looked at, so no onset is given. A clear window, in which it stays under 1 just above the plasmon, is looked for only where the plasmon lies under 5 eV.", "At 633 nm, by axis, ε is −4.7 + 10i across c and 6.8 + 9.1i along c. Depending on the polarisation, it reflects 54% across c and 35% along c, a contrast of 20 points by the unrounded values.", "Between 0.5 and 5 eV, a small sphere of it in water absorbs with its most prominent peak at 2.04 eV, where its cross-section for each volume is 17 μm² per μm³ and ε is −2.9 + 10i for the polarisation that absorbs most. By 5 eV that cross-section has risen further, to 48. The sphere's plasmon needs ε₁ near −3.5 and a small ε₂.", "From 2.45 eV to 4.50 eV, ε₁ is negative for one polarisation and positive for another, and that is the widest of several such stretches. But to count as hyperbolic it has to be larger in size than ε₂ in both, and no such range is 0.05 eV wide. Within that stretch it comes nearest at 2.72 eV, where ε is −5.8 + 13i across c and 5.8 + 12i along c."]}, "run_times": {"this_property": ["Our DFT code, r²SCAN single point with independent-particle optics (8 atoms, 294 k-points, 72 empty bands): 23 min on 4 vCPUs (AMD EPYC)."]}}